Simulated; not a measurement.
{"formula": "ScGaAl2S6", "space_group": "C2/c", "property": "band gap under pressure", "method": {"name": "r²SCAN, from cells of slightly less and more volume with the shape and atoms relaxed, at 0 K", "program": "dft", "known_error": "In our tests of r²SCAN on nine mostly stiff crystals without moments, the gap's dE/d ln V was on average 1.0 eV from the measured one and its dE/dP 7 meV per GPa, though a soft crystal's error per GPa can be many times that."}, "notes": ["The remaining notes are on the crystal's structure and ground state.", "The gap in r²SCAN is typically 20 to 30% too narrow, by our tests."], "caution": "Some of these results are doubtful; see the notes after them.", "values": {"gap_slope_with_pressure_meV_per_GPa": null, "gap_slope_with_log_volume_eV": null, "least_direct_gap_slope_with_log_volume_eV": 0.42, "hydrostatic_bulk_modulus_GPa": 73.8}, "structure": {"cell": {"a": 11.89, "b": 11.09, "c": 6.286, "beta": 101.58}, "sites": [["Sc", "4e", 0, 0.0923, 0.25], ["Ga", "4e", 0, 0.7228, 0.25], ["Al", "8f", 0.1858, 0.4107, 0.2947], ["S", "8f", 0.1177, 0.0922, 0.6374], ["S", "8f", 0.1197, 0.2481, 0.0962], ["S", "8f", 0.1327, 0.4158, 0.6201]], "relaxed_in": "r²SCAN", "starting_structure": "a calculated one from the Alexandria database"}, "ground_state": {"method": "r²SCAN", "program": "dft", "energy_above_hull_meV_per_atom": 89, "band_gap_eV": 1.53, "magnetic_order": "none"}, "notes_on_the_results": {"notes": ["With 2% less and more volume (steps of 0.02 in ln V), and the shape and atoms relaxed, the pressure changes by +1.57 and −1.39 GPa, which is a bulk modulus of 73.8 GPa. Each 1% of volume changes a by 0.41%, b by 0.44% and c by 0.19%, and the angles too.", "The r²SCAN gap changes by −3 meV when squeezed and by +11 meV when stretched. Those make no single slope. The squeezed side alone gives a dE/d ln V of 0.14 eV and the stretched side 0.57, and neither counts as a result.", "The least direct gap changes by −5 meV when squeezed and by +11 meV when stretched, so its dE/d ln V is 0.42 eV and its dE/dP is −5.6 meV per GPa. The two sides differ, so that slope is rough.", "A slope of under 1 eV in the volume is within the method's error, so even its sign is unsure."]}, "run_times": {"this_property": ["r²SCAN relaxation in a fixed cell, 9 runs (20 atoms, 108 k-points): from 11 s (2 steps) to 35 s (5 steps) on 16 vCPUs, summing to 3.4 min.", "r²SCAN single point with band energies, 3 runs (20 atoms, bands at 32 k-points): from 6 s (30 k-points) to 9 s (24 k-points) on 16 vCPUs (AMD EPYC), summing to 22 s.", "Together these used 59 vCPU-minutes."]}}